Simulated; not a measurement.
{"material": "amorphous C₆₃B₂₃H₁₄ at 1.916 g/cm³", "family": "covalent amorphous films", "design": {"base": "C", "second": "H", "second_percent": 14, "third": "B", "third_percent": 23, "fourth": null, "fourth_percent": 0, "packing": 66}, "nominal_atomic_percent": {"B": 23.0, "C": 63.0, "H": 14.0}, "method": "One cell of this glass, which learned potentials quenched from the melt and DFT then relaxed. One cell's values scatter about the glass's. Springs hindered gas molecules from forming while it was hot, and where there is Si they also hinder any O from bonding to C or H. The density is an input. So fast a quench leaves far more dangling bonds than a real film has, and the composition may really crystallise or unmix. VASP then calculated the cells in r²SCAN+rVV10 at one k-point, without spin. A cell counts as relaxed if no force is over 0.15 eV/Å. A learned potential proposes how the ions follow a strain or a field, and directions in which it slides are pinned. That can leave one cell's modulus a fifth too high. The moduli are Voigt's averages, an upper bound. Neighbours are counted within 0.4 Å of the sum of their covalent radii but not across four-membered rings, and their means are over the atoms other than hydrogen. The mean bond length averages each kind of bond's median, and leaves out bonds to hydrogen. The formation energy is from the elements' crystals and molecules, whose runs had their own cutoff and k-meshes, with no correction. The electrons' responses are plain r²SCAN's. The spectrum is of independent electrons on a finer mesh, with the empty bands raised by HSE06's shift. The index is at 633 nm, from ε∞ in a finite field, with that spectrum's dispersion. A defect's absorption can pull a cell's index below √ε∞.", "check_against_measurements": {"summary": "Against measurements on deposited films, at their measured densities, this method's mean error, and its root-mean-square error in a change, were: Young's modulus 15% high and 31% (9 cases, and 4 with no value); index 31% high and 76% (10 cases, and 7 with no value); dielectric constant κ 4% low and 23% (13 cases, and 1 with no value). Over amorphous materials of all sorts, they were 1% high and 2% for 50 bond lengths, and 1% high and 13% for 53 coordination numbers. The index did no better than predicting no change. No formation energy or thermal conductivity was compared.", "properties": {"Young's modulus": {"bar": "missed, with an error in a change of 31%, against a bar of 22% and 143% for predicting no change", "least_change_taken_as_resolved": "37%"}, "dielectric constant κ": {"bar": "missed, with an error in a change of 23%, against a bar of 15% and 40% for predicting no change", "least_change_taken_as_resolved": "27%"}, "mean bond length": {"bar": "missed, with an error in a change of 2.7% among films, against a bar of 2% and 22% for predicting no change", "least_change_taken_as_resolved": "4%"}, "mean coordination number": {"bar": "missed, with an error in a change of 13% (15% among films), against a bar of 10% and 69% for predicting no change", "least_change_taken_as_resolved": "17%"}}, "failed": {"refractive index": "an error in a change of 76%, against a bar of 3.5% and 18% for predicting no change"}}, "atoms_in_the_cell": {"B": 26, "C": 71, "H": 16}, "density_g_per_cm3": 1.916, "youngs_modulus_gpa": 198.527, "mean_coordination": 3.402, "mean_bond_length_angstrom": 1.526, "formation_energy_ev_per_atom": 0.307, "pressure_gpa": -0.024, "bulk_modulus_gpa": 122.425, "shear_modulus_gpa": 80.72, "hse06_gap_between_levels_at_gamma_ev": 0.266, "failures": ["It gave no response to a field. Its gap in r²SCAN is under 0.25 eV, which is too narrow for a finite field."], "structure_from_the_learned_potential": {"cubic_cell_side_angstrom": 9.989, "positions_angstrom": {"B": [[7.408, 4.806, 2.604], [9.137, 0.234, 5.456], [6.263, 6.022, 4.676], [1.264, 3.025, 8.055], [1.652, 9.637, 0.397], [5.726, 6.792, 6.873], [3.399, 2.655, 4.182], [5.994, 6.216, 9.221], [5.186, 9.559, 5.949], [9.981, 4.549, 8.559], [6.793, 4.389, 7.772], [8.629, 5.705, 7.928], [1.868, 6.891, 4.405], [8.049, 6.612, 9.225], [8.539, 6.289, 4.579], [8.12, 6.234, 1.844], [3.161, 0.02, 3.765], [3.369, 5.904, 3.475], [1.551, 2.86, 3.069], [0.671, 0.594, 7.451], [6.268, 5.966, 1.822], [8.327, 4.445, 4.503], [4.204, 4.983, 0.259], [7.079, 8.79, 9.891], [0.46, 6.605, 0.376], [5.132, 2.137, 6.557]], "C": [[7.364, 1.356, 0.112], [9.731, 1.237, 6.38], [0.82, 6.0, 6.586], [2.392, 3.947, 8.708], [7.456, 2.627, 9.519], [0.632, 7.237, 8.874], [1.096, 9.077, 7.352], [1.23, 4.085, 9.501], [0.234, 6.098, 7.884], [7.794, 3.591, 1.74], [5.509, 5.721, 0.536], [6.819, 2.896, 8.289], [6.441, 0.469, 8.04], [6.348, 7.992, 7.618], [8.61, 4.805, 9.645], [4.474, 3.644, 6.533], [7.714, 9.938, 2.007], [2.085, 0.206, 2.668], [8.812, 3.017, 4.799], [9.519, 2.596, 6.077], [1.369, 1.517, 2.337], [9.323, 8.669, 5.679], [3.696, 4.433, 8.855], [7.854, 7.691, 2.228], [7.929, 2.332, 2.371], [1.612, 5.352, 2.432], [8.868, 7.768, 4.6], [1.803, 8.134, 8.345], [5.945, 5.476, 3.243], [4.451, 3.469, 3.327], [1.148, 1.534, 8.538], [0.868, 4.706, 6.056], [8.156, 9.716, 3.302], [5.16, 6.923, 5.455], [7.95, 3.698, 0.319], [2.046, 7.738, 2.228], [0.686, 8.399, 6.252], [1.73, 9.118, 1.86], [1.44, 6.586, 1.647], [4.561, 4.531, 7.736], [1.292, 1.093, 9.858], [1.457, 7.176, 5.878], [1.531, 4.427, 4.843], [6.198, 1.832, 7.612], [1.927, 3.071, 4.54], [8.49, 0.713, 4.183], [7.698, 1.223, 1.496], [8.713, 5.447, 3.288], [0.317, 3.599, 6.894], [8.301, 8.308, 3.475], [6.982, 0.235, 9.319], [7.506, 8.719, 1.341], [1.212, 3.413, 0.806], [4.576, 4.946, 3.373], [6.056, 9.306, 7.211], [4.87, 8.366, 4.924], [7.673, 5.19, 6.848], [1.267, 1.991, 0.926], [2.517, 8.778, 9.461], [8.889, 6.068, 0.455], [6.846, 7.604, 8.943], [3.706, 8.579, 3.998], [1.413, 4.005, 2.064], [3.803, 8.543, 9.689], [3.019, 7.488, 3.358], [4.657, 1.002, 5.621], [7.55, 5.423, 5.444], [3.765, 1.194, 4.574], [5.589, 5.549, 7.848], [1.813, 5.485, 3.896], [8.373, 2.08, 3.806]], "H": [[0.32, 1.298, 2.63], [2.456, 7.316, 6.314], [5.749, 8.681, 4.304], [9.776, 7.951, 8.891], [4.325, 8.938, 0.564], [1.537, 2.323, 5.219], [9.65, 5.078, 2.898], [3.418, 3.531, 6.288], [8.64, 8.491, 6.537], [3.465, 4.705, 1.126], [4.961, 4.16, 5.697], [2.534, 7.485, 7.87], [4.185, 3.182, 2.285], [5.433, 3.014, 3.46], [4.371, 7.937, 9.0], [4.244, 6.329, 5.395]]}}, "structure_relaxed_by_dft": {"cubic_cell_side_angstrom": 9.989, "positions_angstrom": {"B": [[7.37, 4.796, 2.587], [9.121, 0.223, 5.445], [6.264, 5.979, 4.718], [1.168, 3.046, 8.104], [1.589, 9.654, 0.428], [5.684, 6.787, 6.842], [3.446, 2.651, 4.133], [5.97, 6.224, 9.199], [5.219, 9.542, 5.886], [0.055, 4.651, 8.797], [6.741, 4.363, 7.687], [8.681, 5.635, 7.975], [1.918, 6.842, 4.479], [8.044, 6.574, 9.26], [8.606, 6.297, 4.55], [8.116, 6.232, 1.89], [3.18, 0.021, 3.729], [3.28, 5.863, 3.332], [1.575, 2.837, 3.107], [0.631, 0.588, 7.483], [6.235, 5.96, 1.846], [8.34, 4.425, 4.501], [4.219, 4.993, 0.245], [7.112, 8.773, 9.847], [0.458, 6.647, 0.432], [5.186, 2.106, 6.505]], "C": [[7.408, 1.35, 0.072], [9.718, 1.204, 6.392], [0.849, 5.965, 6.655], [2.414, 3.94, 8.732], [7.504, 2.63, 9.477], [0.676, 7.269, 8.938], [1.098, 9.07, 7.387], [1.273, 4.054, 9.555], [0.261, 6.103, 7.967], [7.784, 3.58, 1.727], [5.52, 5.737, 0.526], [6.848, 2.887, 8.246], [6.511, 0.45, 7.983], [6.369, 7.974, 7.562], [8.674, 4.819, 9.683], [4.428, 3.575, 6.536], [7.635, 9.937, 2.012], [2.038, 0.194, 2.696], [8.815, 3.004, 4.793], [9.517, 2.581, 6.062], [1.306, 1.5, 2.397], [9.398, 8.673, 5.622], [3.722, 4.379, 8.86], [7.781, 7.686, 2.24], [7.924, 2.325, 2.358], [1.769, 5.363, 2.453], [8.915, 7.776, 4.547], [1.85, 8.175, 8.4], [5.916, 5.447, 3.277], [4.414, 3.453, 3.174], [1.071, 1.546, 8.574], [0.836, 4.688, 6.074], [8.031, 9.72, 3.327], [5.142, 6.903, 5.423], [7.98, 3.703, 0.302], [2.009, 7.753, 2.234], [0.719, 8.366, 6.287], [1.661, 9.113, 1.879], [1.443, 6.597, 1.668], [4.555, 4.478, 7.703], [1.19, 1.089, 9.913], [1.503, 7.124, 5.951], [1.514, 4.41, 4.865], [6.257, 1.811, 7.563], [1.975, 3.063, 4.574], [8.411, 0.709, 4.201], [7.697, 1.213, 1.473], [8.718, 5.408, 3.28], [0.325, 3.54, 6.825], [8.218, 8.313, 3.492], [7.038, 0.222, 9.271], [7.457, 8.701, 1.333], [1.238, 3.402, 0.874], [4.513, 4.939, 3.284], [6.106, 9.292, 7.155], [4.88, 8.341, 4.872], [7.77, 5.132, 6.885], [1.179, 1.976, 0.984], [2.53, 8.881, 9.504], [8.891, 6.122, 0.507], [6.872, 7.596, 8.898], [3.708, 8.575, 3.966], [1.506, 3.991, 2.097], [3.846, 8.85, 9.702], [2.957, 7.491, 3.377], [4.719, 0.983, 5.566], [7.611, 5.436, 5.471], [3.815, 1.204, 4.516], [5.567, 5.524, 7.792], [1.747, 5.475, 3.945], [8.336, 2.074, 3.8]], "H": [[0.271, 1.294, 2.739], [2.499, 7.269, 6.395], [5.724, 8.629, 4.191], [9.813, 7.983, 8.938], [4.313, 9.352, 0.559], [1.629, 2.297, 5.262], [9.644, 5.062, 2.838], [3.374, 3.293, 6.456], [8.658, 8.485, 6.441], [3.444, 4.76, 1.091], [4.713, 4.108, 5.616], [2.621, 7.546, 7.945], [4.019, 3.194, 2.167], [5.412, 3.003, 3.202], [4.499, 8.335, 9.011], [4.239, 6.292, 5.314]]}}, "run_times": ["melt and quenches on learned NEPs in LAMMPS, and an anneal on PET-MAD-S 1.6, 6 runs (109 to 113 atoms): 3,412 to 7,915 s each on 4 vCPUs (AMD EPYC, Intel Xeon).", "r²SCAN+rVV10 relaxation in VASP, 3 runs (109 to 113 atoms): 388 to 802 s each on 16 vCPUs (AMD EPYC, Intel Xeon).", "a step, with no result, 3 runs: 30 to 59 s each on 16 vCPUs (AMD EPYC, Intel Xeon).", "r²SCAN+rVV10 elastic constants in VASP, 3 runs (109 to 113 atoms): 587 to 652 s each on 16 vCPUs (AMD EPYC, Intel Xeon).", "HSE06 levels in VASP, 3 runs (109 to 113 atoms): 72 to 98 s each on 16 vCPUs (AMD EPYC, Intel Xeon).", "r²SCAN optical spectrum in VASP, 3 runs (109 to 113 atoms): 129 to 225 s each on 16 vCPUs (AMD EPYC, Intel Xeon)."]}